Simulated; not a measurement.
{"formula": "Cs2RbGaO3", "space_group": "C2/m", "property": "effective masses", "method": {"name": "r²SCAN without spin–orbit coupling or phonons, as the bare bands' conductivity masses, averaged over each edge's carriers at 300 K", "program": "The DFT code and BoltzTraP2 26.3.1", "known_error": "We have no test on bands as narrow as its holes', whose masses depend strongly on the functional, and whose real carriers often hop as small polarons, while in our tests the electrons' masses of 12 semiconductors were 8% off HSE06's."}, "notes": ["A carrier's mass is the harmonic mean over directions.", "The distance to the next band is the least at one k-point, among the states within 0.1 eV of the edge.", "A density-of-states mass gives the effective density of states at 300 K, and can lie under the conductivity mass where a band isn't parabolic.", "The remaining notes are on the crystal's structure and ground state.", "The gap in r²SCAN is typically 20 to 30% too narrow, by our tests."], "structure": {"cell": {"a": 7.41, "b": 11.827, "c": 7.432, "beta": 105.67}, "sites": [["Cs", "4g", 0, 0.2343, 0], ["Cs", "4i", 0.1364, 0, 0.3442], ["Rb", "4h", 0, 0.2862, 0.5], ["Ga", "4i", 0.3543, 0, 0.8368], ["O", "4i", 0.3756, 0, 0.1011], ["O", "8j", 0.2449, 0.1286, 0.7142]], "relaxed_in": "r²SCAN", "starting_structure": "a calculated one, made by putting other elements into a structure from the Materials Project or the Crystallography Open Database and relaxing it with the learned potential PET-OMat"}, "values": {"electron_mass_mₑ": 0.38, "electron_masses_by_direction_mₑ": {"along [101]": 0.35, "along b": 0.36, "along [10−1]": 0.45}, "electron_density_of_states_mass_mₑ": 0.38, "effective_density_of_conduction_states_at_300_K_per_cm3": 5.8e+18, "conduction_bottom_at": "Γ", "distance_to_the_next_conduction_band_eV": 1.23, "hole_mass_mₑ": 18, "hole_masses_by_direction_mₑ": {"at 7° from the normal to the ab plane": 12, "at 7° from a": 23, "along b": 27}, "hole_density_of_states_mass_mₑ": 10, "effective_density_of_valence_states_at_300_K_per_cm3": 7.9e+20, "valence_top_at": "Γ", "distance_to_the_next_valence_band_eV": 0.02}, "ground_state": {"method": "r²SCAN", "program": "dft", "energy_above_hull_meV_per_atom": 10, "magnetic_order": "none"}, "run_times": {"this_property": ["r²SCAN single point with band energies, 6 runs (14 atoms, 30 k-points): from 6 s (bands at 58 k-points) to 46 s (bands at 320 k-points) on 16 vCPUs, summing to 2.3 min.", "BoltzTraP2, band interpolation and Boltzmann transport (14 atoms, 10 bands, 559 irreducible k-points): 22 s on 4 vCPUs (AMD EPYC).", "Together these used 39 vCPU-minutes."]}}